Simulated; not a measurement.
{"formula": "Sc2AsTe", "space_group": "R-3m", "property": "plasma frequency and Fermi velocity", "method": {"name": "r²SCAN", "program": "The DFT code and BoltzTraP2 26.3.1", "known_error": "In our tests on 28 metals, its plasma frequencies missed the measured ones by 13% in the median and were mostly too high, most of all in the magnets Fe and FeSn, at 1.7 and 2.6 times the measured."}, "notes": ["BoltzTraP2 interpolated the bands from 266 irreducible k-points. The sums over the Fermi surface are at 300 K, without spin–orbit coupling. The plasma frequency is Drude's, unscreened. All electrons are taken to have one mean free path λ, which isn't calculated. Correlations that make electrons heavier are left out."], "caution": "The crystal's structure or ground state is in some doubt; see the notes after the results.", "values": {"plasma_frequency_eV": 3.73, "rms_fermi_velocity_1e5_m_per_s": 5.02, "resistivity_times_mean_free_path_1e-16_ohm_m2": 18.4, "lowest_plasma_frequency_eV": 2.59, "highest_plasma_frequency_eV": 4.18, "resistivity_times_mean_free_path_along_best_axis_1e-16_ohm_m2": 14.7, "resistivity_times_mean_free_path_along_worst_axis_1e-16_ohm_m2": 36.9}, "structure": {"cell": {"a": 3.982, "c": 20.041}, "sites": [["Sc", "6c", 0, 0, 0.2621], ["As", "3a", 0, 0, 0], ["Te", "3b", 0, 0, 0.5]], "relaxed_in": "r²SCAN", "starting_structure": "a calculated one from the Alexandria database"}, "ground_state": {"method": "r²SCAN", "program": "dft", "energy_above_hull_meV_per_atom": 38, "magnetic_order": "none"}, "notes_on_the_results": {"notes": ["The plasma frequency is 4.18 eV in the ab plane and 2.59 along c, with a root mean square of 3.73. On their own k-mesh, these sums have 0.48 states per eV and atom at the Fermi level.", "The resistivity times λ is 14.7 × 10⁻¹⁶ Ω m² in the ab plane and 36.9 along c, with a harmonic mean of 18.4.", "The remaining notes are on the crystal's structure and ground state.", "The crystal lies 38 meV per atom above another structure of this formula, one built by analogy with a form of Sc₂AsSe, in space group P6_3/mmc."]}, "run_times": {"this_property": ["r²SCAN single point with band energies, 3 runs (4 atoms, 500 k-points): from 9 s (bands at 98 k-points) to 16 s (bands at 320 k-points) on 4 vCPUs (AMD EPYC), summing to 36 s.", "BoltzTraP2, band interpolation and Boltzmann transport, 2 runs (4 atoms, 3 bands): 3 s (98 irreducible k-points) and 4 s (266 irreducible k-points) on 4 vCPUs (Intel Xeon).", "Together these used 2.9 vCPU-minutes."]}}